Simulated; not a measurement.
{"formula": "FeTi3S6", "space_group": "P-31c", "property": "shifts of the vibrations at Γ with pressure", "method": {"name": "harmonic modes at Γ, from force constants by displacements in r²SCAN, in cells with 2% less and more volume, with the shape and atoms relaxed, in the same magnetic order", "program": "The DFT code, with our own scripts for the modes and their slopes", "known_error": "In our only test on a metal, Sb, the slope was nearly twice the measured one, while in 14 insulators without moments, half of 62 measured slopes, all under 10 cm⁻¹ per GPa, were met within 0.4."}, "notes": ["A Grüneisen parameter is −d ln ν/d ln V, and a slope is that times the frequency over the bulk modulus, both at zero pressure and 0 K.", "In our tests, two codes' Grüneisen parameters differed by up to 0.15 for lines above 170 cm⁻¹, and mostly by up to 0.4 for those from 90 to 150, and none under 90 was compared. For a line near 90 cm⁻¹ that pressure softens fast, they were −5.9 and −4.4.", "In our tests on 20 non-magnetic metals in r²SCAN, 1.5 times the k-points along each axis changed the highest line's Grüneisen parameter by 3% or less in 18, and by 10 and 14% in the other two.", "The magnetic order lowers the symmetry, and so splits some lines. Their means are given.", "The k-points can move a metal's low modes far: in our tests a denser mesh raised one by half in one metal, and made a large imaginary one real in another.", "The remaining notes are on the crystal's structure and ground state.", "A real form can lie above another if it is made at high pressure or temperature. DFT can also misrank two forms, as r²SCAN puts rutile above anatase, and hcp Co above bcc.", "r²SCAN can give a metal moments that are too large, or that the real one lacks, and can choose the wrong order."], "caution": "Some of these results are doubtful; see the notes after them.", "structure": {"cell": {"a": 6.029, "c": 11.458}, "sites": [["Fe", "2b", 0, 0, 0], ["Ti", "2c", "1/3", "2/3", 0.25], ["Ti", "4f", "1/3", "2/3", 0.4986], ["S", "12i", 0.0051, 0.3383, 0.1235]], "relaxed_in": "r²SCAN", "starting_structure": "a calculated one from the Materials Project"}, "values": {"highest_mode_slope_cm-1_per_GPa": 2.5, "highest_mode_gruneisen_parameter": 0.48, "least_gruneisen_parameter_of_modes_from_50_cm-1": -0.8, "modes": [{"frequency_cm-1": 73, "symmetry": "Eu", "allowed_in": "infrared", "gruneisen_parameter": -0.2, "slope_cm-1_per_GPa": -0.2, "kinetic_energy_and_motion": "Fe 42%, S 34%, Ti 24%"}, {"frequency_cm-1": 91, "symmetry": "Eu", "allowed_in": "infrared", "gruneisen_parameter": -0.8, "slope_cm-1_per_GPa": -1.0, "kinetic_energy_and_motion": "Fe 65%, Ti 23%"}, {"frequency_cm-1": 102, "symmetry": "Eu", "allowed_in": "infrared", "gruneisen_parameter": 0.7, "slope_cm-1_per_GPa": 1.0, "kinetic_energy_and_motion": "Fe 49%, Ti 33%, S 18%"}, {"frequency_cm-1": 119, "symmetry": "A1u", "allowed_in": "neither Raman nor infrared", "gruneisen_parameter": 1.6, "slope_cm-1_per_GPa": 2.7, "kinetic_energy_and_motion": "Fe 83%, S 17%"}, {"frequency_cm-1": 121, "symmetry": "Eg", "allowed_in": "Raman", "gruneisen_parameter": 1.2, "slope_cm-1_per_GPa": 2.0, "kinetic_energy_and_motion": "Ti 73%, S 27%"}, {"frequency_cm-1": 128, "symmetry": "A2u", "allowed_in": "infrared", "gruneisen_parameter": 1.5, "slope_cm-1_per_GPa": 2.6, "kinetic_energy_and_motion": "Fe 71%, Ti 16%"}, {"frequency_cm-1": 140, "symmetry": "Eg", "allowed_in": "Raman", "gruneisen_parameter": 1.0, "slope_cm-1_per_GPa": 2.0, "kinetic_energy_and_motion": "Ti 74%, S 26%"}, {"frequency_cm-1": 149, "symmetry": "A1u", "allowed_in": "neither Raman nor infrared", "gruneisen_parameter": 0.8, "slope_cm-1_per_GPa": 1.8, "kinetic_energy_and_motion": "Ti 48%, S 46%"}, {"frequency_cm-1": 162, "symmetry": "A1g", "allowed_in": "Raman", "gruneisen_parameter": 0.4, "slope_cm-1_per_GPa": 0.8, "kinetic_energy_and_motion": "Ti 87%"}, {"frequency_cm-1": 163, "symmetry": "Eg", "allowed_in": "Raman", "gruneisen_parameter": 0.8, "slope_cm-1_per_GPa": 1.9, "kinetic_energy_and_motion": "Ti 64%, S 36%"}, {"frequency_cm-1": 171, "symmetry": "A2g", "allowed_in": "neither Raman nor infrared", "gruneisen_parameter": 0.99, "slope_cm-1_per_GPa": 2.4, "kinetic_energy_and_motion": "Ti 83%, S 17%"}, {"frequency_cm-1": 183, "symmetry": "Eu", "allowed_in": "infrared", "gruneisen_parameter": 1.12, "slope_cm-1_per_GPa": 2.9, "kinetic_energy_and_motion": "Ti 75%"}, {"frequency_cm-1": 205, "symmetry": "Eg", "allowed_in": "Raman", "gruneisen_parameter": 1.03, "slope_cm-1_per_GPa": 3.0, "kinetic_energy_and_motion": "S 84%, Ti 16%"}, {"frequency_cm-1": 206, "symmetry": "A2g", "allowed_in": "neither Raman nor infrared", "gruneisen_parameter": 0.68, "slope_cm-1_per_GPa": 2.0, "kinetic_energy_and_motion": "Ti 81%, S 19%"}, {"frequency_cm-1": 211, "symmetry": "A2u", "allowed_in": "infrared", "gruneisen_parameter": 1.5, "slope_cm-1_per_GPa": 4.5, "kinetic_energy_and_motion": "Ti 71%, S 29%"}, {"frequency_cm-1": 219, "symmetry": "Eg", "allowed_in": "Raman", "gruneisen_parameter": 1.08, "slope_cm-1_per_GPa": 3.3, "kinetic_energy_and_motion": "S 98%"}, {"frequency_cm-1": 221, "symmetry": "Eu", "allowed_in": "infrared", "gruneisen_parameter": 1.6, "slope_cm-1_per_GPa": 5.0, "kinetic_energy_and_motion": "S 78%, Ti 15%; stretches Fe–S and Ti–S"}, {"frequency_cm-1": 230, "symmetry": "A2u", "allowed_in": "infrared", "gruneisen_parameter": 2.03, "slope_cm-1_per_GPa": 6.6, "kinetic_energy_and_motion": "S 88%; stretches Fe–S"}, {"frequency_cm-1": 240, "symmetry": "Eu", "allowed_in": "infrared", "gruneisen_parameter": 1.59, "slope_cm-1_per_GPa": 5.4, "kinetic_energy_and_motion": "S 70%, Ti 24%"}, {"frequency_cm-1": 241, "symmetry": "A1u", "allowed_in": "neither Raman nor infrared", "gruneisen_parameter": 2.02, "slope_cm-1_per_GPa": 6.8, "kinetic_energy_and_motion": "S 92%; stretches Fe–S"}, {"frequency_cm-1": 245, "symmetry": "A2g", "allowed_in": "neither Raman nor infrared", "gruneisen_parameter": 1.45, "slope_cm-1_per_GPa": 5.0, "kinetic_energy_and_motion": "S 84%, Ti 16%"}, {"frequency_cm-1": 249, "symmetry": "A1g", "allowed_in": "Raman", "gruneisen_parameter": 1.45, "slope_cm-1_per_GPa": 5.1, "kinetic_energy_and_motion": "S 90%"}, {"frequency_cm-1": 273, "symmetry": "Eu", "allowed_in": "infrared", "gruneisen_parameter": 0.76, "slope_cm-1_per_GPa": 2.9, "kinetic_energy_and_motion": "S 83%; stretches Ti–S"}, {"frequency_cm-1": 283, "symmetry": "Eg", "allowed_in": "Raman", "gruneisen_parameter": 0.83, "slope_cm-1_per_GPa": 3.3, "kinetic_energy_and_motion": "S 81%, Ti 19%; stretches Ti–S"}, {"frequency_cm-1": 284, "symmetry": "Eu", "allowed_in": "infrared", "gruneisen_parameter": 0.56, "slope_cm-1_per_GPa": 2.2, "kinetic_energy_and_motion": "S 81%, Ti 18%; stretches Ti–S"}, {"frequency_cm-1": 289, "symmetry": "Eg", "allowed_in": "Raman", "gruneisen_parameter": 1.13, "slope_cm-1_per_GPa": 4.6, "kinetic_energy_and_motion": "S 90%; stretches Ti–S"}, {"frequency_cm-1": 295, "symmetry": "A2g", "allowed_in": "neither Raman nor infrared", "gruneisen_parameter": 0.43, "slope_cm-1_per_GPa": 1.8, "kinetic_energy_and_motion": "S 98%"}, {"frequency_cm-1": 306, "symmetry": "A1g", "allowed_in": "Raman", "gruneisen_parameter": 0.43, "slope_cm-1_per_GPa": 1.8, "kinetic_energy_and_motion": "S 99%"}, {"frequency_cm-1": 310, "symmetry": "Eu", "allowed_in": "infrared", "gruneisen_parameter": 1.19, "slope_cm-1_per_GPa": 5.2, "kinetic_energy_and_motion": "S 90%; stretches Ti–S"}, {"frequency_cm-1": 314, "symmetry": "Eg", "allowed_in": "Raman", "gruneisen_parameter": 0.84, "slope_cm-1_per_GPa": 3.7, "kinetic_energy_and_motion": "S 85%; stretches Ti–S"}, {"frequency_cm-1": 332, "symmetry": "A2g", "allowed_in": "neither Raman nor infrared", "gruneisen_parameter": 1.28, "slope_cm-1_per_GPa": 6.0, "kinetic_energy_and_motion": "S 83%, Ti 17%; stretches Ti–S"}, {"frequency_cm-1": 332, "symmetry": "Eg", "allowed_in": "Raman", "gruneisen_parameter": 1.14, "slope_cm-1_per_GPa": 5.3, "kinetic_energy_and_motion": "S 73%, Ti 27%; stretches Ti–S"}, {"frequency_cm-1": 332, "symmetry": "Eu", "allowed_in": "infrared", "gruneisen_parameter": 1.36, "slope_cm-1_per_GPa": 6.3, "kinetic_energy_and_motion": "S 73%, Ti 27%; stretches Ti–S"}, {"frequency_cm-1": 334, "symmetry": "A2u", "allowed_in": "infrared", "gruneisen_parameter": 1.35, "slope_cm-1_per_GPa": 6.3, "kinetic_energy_and_motion": "S 81%, Ti 18%; stretches Ti–S"}, {"frequency_cm-1": 350, "symmetry": "A1u", "allowed_in": "neither Raman nor infrared", "gruneisen_parameter": 0.49, "slope_cm-1_per_GPa": 2.4, "kinetic_energy_and_motion": "S 85%; stretches Ti–S"}, {"frequency_cm-1": 351, "symmetry": "A1g", "allowed_in": "Raman", "gruneisen_parameter": 1.34, "slope_cm-1_per_GPa": 6.6, "kinetic_energy_and_motion": "S 98%; stretches Ti–S"}, {"frequency_cm-1": 364, "symmetry": "A1u", "allowed_in": "neither Raman nor infrared", "gruneisen_parameter": 1.06, "slope_cm-1_per_GPa": 5.4, "kinetic_energy_and_motion": "S 60%, Ti 36%; stretches Ti–S"}, {"frequency_cm-1": 374, "symmetry": "A2u", "allowed_in": "infrared", "gruneisen_parameter": 0.48, "slope_cm-1_per_GPa": 2.5, "kinetic_energy_and_motion": "Ti 58%, S 40%; stretches Ti–S"}], "bulk_modulus_GPa": 71, "percent_change_of_axes_for_1_percent_of_volume": {"a": 0.36, "c": 0.28}}, "ground_state": {"method": "r²SCAN", "program": "dft", "energy_above_hull_meV_per_atom": 52, "magnetic_order": "antiferromagnetic"}, "notes_on_the_results": {"notes": ["In frozen waves, with the same functional and other k-points, the mode nearest to the one at 73 cm⁻¹ lies at 84, so that frequency is doubtful.", "In frozen waves, with the same functional and other k-points, the mode nearest to the one at 102 cm⁻¹ lies at 116, so that frequency is doubtful.", "If it's really a metal, free electrons largely hide the infrared lines.", "A separate calculation of its harmonic spectrum, by frozen waves, found no imaginary mode at its own wavevectors.", "The remaining notes are on the crystal's structure and ground state.", "The crystal lies 52 meV per atom above another structure of this formula, one from the Materials Project in space group R-3.", "A distortion to a lower symmetry strains the crystal by up to 0.7% and shifts atoms by up to 0.07 Å, which is averaged out in the structure that is given.", "The ground state's bands, in r²SCAN, touch or overlap only slightly, and that functional can close a real gap."]}, "run_times": {"this_property": ["r²SCAN relaxation in a fixed cell, 7 runs (40 atoms, 128 k-points, spin-polarised): from 2.3 min (1 step) to 24 min (6 steps) on 16 vCPUs, summing to 59 min.", "r²SCAN finite-difference Γ-point phonons with their ground state, 3 runs (40 atoms, 128 k-points, spin-polarised): 8.9 to 10 h each on 16 vCPUs (AMD EPYC), summing to 28 h.", "Together these used 469 vCPU-hours."]}}